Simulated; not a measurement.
{"material": "GaN with Gd on 41.7% of the cation sites, stress-free", "series": ["GaN with 20 X on cation sites, in a cell of 48 formula units, stress-free: the element X changes", "GaN with n Gd on cation sites, in a cell of 48 formula units, stress-free: the number n changes"], "method": "Plane-wave PAW DFT in our DFT code, with static nuclei, in a neutral periodic cell of 48 formula units, Ga28Gd20N48. Structures were searched with the learned potential PET-MAD, which also proposed the steps, and relaxed on r²SCAN+rVV10's forces at the k-point (¼, ¼, ¼). Values in r²SCAN, PBEsol and LDA are each relaxed again in that functional, on its own lattice, and HSE06's are single points on the r²SCAN+rVV10 structures. Energies, gaps and charges are taken on four k-points that include Γ, after a search for lower electronic states, which also tries spin in the main method, and in the others if the gap is narrow. A gap is between the last filled and the first empty level there, a defect's included. The smooth cutoff is centred at 570 eV, or 510 eV in HSE06. The cell's size and c/a are free, and it keeps its hexagonal shape. The cations are in one fixed quasi-random arrangement. The 4f shell of Gd is held in the core. Coordinations are Hoppe's effective ones, with their weighted bond lengths. The dopants' and vacancies' sites aren't searched again in the reversed state, so it can differ in energy. Uniform reversal is a climbing elastic band on which the columns of atoms along c are held in step. The atoms are otherwise free. A barrier is its top over the starting state. That top wasn't tested for a second unstable direction, so a lower way may lie beside it. The polarisation is half the charge that a reversal moves along c, by Berry phases. Those phases, and the images' and the reversed state's energies, are at (¼, ¼, ¼). The steepest slope is the field along c at which the band's own path would run downhill throughout. Nothing is relaxed in a field, so it only estimates the intrinsic coercive field. Real films switch by nuclei and moving walls, at lower fields. The free path holds no atoms, and its barrier depends on the cell's size. It was searched with PET-MAD, on which its way between the saddles rests. The other methods have only the saddle that is highest in the main one.", "known_errors": ["The checks against measurements give mean differences, for r²SCAN+rVV10 unless another method is named. Our marks were set beforehand. A value's is in brackets, and changes between compositions or stresses have to be within 50% of their size, with 80% going the right way.", "The polarisation, against the remanent one of AlScN, AlBN, AlYN, AlGdN, GaScN and ZnMgO films: 7% off on 15 values (mark 10%); the changes are 37% off; 6 of 6 go the right way. This met our marks.", "The steepest slope of a uniform reversal's energy against its polarisation, in stress-free cells, against alloy films' coercive fields: 4.0 times as large on 9 values (mark 50%). This missed our marks. In clamped AlScN it's 6 times. Films switch by nuclei and moving walls.", "That slope's relative changes, against those of coercive fields: the changes are 39% off; 12 of 14 go the right way. This met our marks.", "Barriers have no measured values. Other dopants weren't checked, nor the effects of vacancies.", "VASP's r²SCAN+rVV10 differs by 1% on 6 barriers (of 228 meV per formula unit on average).", "In undoped crystals, on 24 barriers (of 409 meV per formula unit on average), the differences from the RPA are 3% for r²SCAN+rVV10, 4% for r²SCAN, 8% for PBEsol, 4% for LDA and 2% for HSE06.", "The free path is searched twice, the second time harder, and the lower sound one is kept. ", "Our DFT code warns that the Berry phases' mesh is coarse, but 2×2×4 k-points changed 7 polarisations by 0.2% at most.", "Another quasi-random arrangement of the dopants changed 12 uniform barriers by 4% on average, and 19 meV per formula unit at most."], "starting_state": {"r²SCAN+rVV10": {"a_A": 3.466, "c_A": 5.4, "c_over_a": 1.558, "mean_u": 0.3894, "least_and_most_buckling_of_a_column_A": [0.33, 0.81], "volume_per_cation_site_A3": 28.08, "by_element": {"Ga": {"coordination": 3.9, "bond_A": 1.982, "bader_charge_e": 1.6}, "Gd": {"coordination": 4.0, "bond_A": 2.265, "bader_charge_e": 1.87}, "N": {"coordination": 3.5, "bond_A": 2.05, "bader_charge_e": -1.71}}}, "gap_eV": {"r²SCAN+rVV10": 1.95, "HSE06": 2.71}}, "uniform_reversal": {"by the layered hexagonal structure": {"motion": "Each buckled layer flattens, and buckles the other way.", "barrier_meV_per_formula_unit": {"r²SCAN+rVV10": 204.3, "r²SCAN": 204.7, "PBEsol": 186.3, "LDA": 194.7, "HSE06": 202.3}, "polarisation_uC_per_cm2": {"r²SCAN+rVV10": 102.0, "r²SCAN": 101.8, "PBEsol": 102.0, "LDA": 103.8}, "steepest_slope_as_a_field_there_and_back_MV_per_cm": {"r²SCAN+rVV10": [28.5, 27.5], "r²SCAN": [31.6, 31.0], "PBEsol": [21.9, 23.6], "LDA": [21.7, 24.1]}, "reversed_state's_energy_meV_per_formula_unit": {"r²SCAN+rVV10": -9.4, "r²SCAN": -8.0, "PBEsol": -8.5, "LDA": -9.9}, "r²SCAN+rVV10": {"anions'_mean_travel_against_the_cations_A": 1.187, "effective_charge_of_an_anion_over_that_travel_e": -3.01, "images": {"charge_switched_uC_per_cm2": [0.0, 2.7, 8.3, 17.1, 34.4, 68.2, 105.4, 142.2, 171.1, 187.5, 196.9, 202.0, 203.9], "energy_meV_per_formula_unit": [0.0, 4.3, 22.9, 67.7, 117.6, 176.2, 203.8, 176.7, 119.1, 58.1, 12.6, -5.5, -9.4], "largest_force_left_eV_per_A": 0.08}}, "top": {"r²SCAN+rVV10": {"a_A": 3.652, "c_A": 4.885, "c_over_a": 1.338, "mean_u": 0.5031, "least_and_most_buckling_of_a_column_A": [-0.03, 0.01], "volume_per_cation_site_A3": 28.22, "by_element": {"Ga": {"coordination": 3.4, "bond_A": 1.968, "bader_charge_e": 1.58}, "Gd": {"coordination": 4.6, "bond_A": 2.315, "bader_charge_e": 1.91}, "N": {"coordination": 3.2, "bond_A": 2.049, "bader_charge_e": -1.72}}}, "gap_eV": {"r²SCAN+rVV10": 1.41, "HSE06": 2.09}}}}, "lowest_free_path_found": {"search": "PET-MAD relaxed 10 paths, towards 1 reversed state. The one that was kept, by its r²SCAN+rVV10 top, began as the route by the layered hexagonal structure, taken by single columns. It has 16 high summits in PET-MAD, of which r²SCAN+rVV10 refined 1.", "barrier_meV_per_formula_unit": {"r²SCAN+rVV10": 47.0, "r²SCAN": 42.3, "PBEsol": 43.2, "LDA": 47.2, "HSE06": 38.9}, "PET-MAD": {"deepest_well_on_the_way_under_both_polar_states_meV_per_formula_unit": 2}, "r²SCAN+rVV10": {"barrier_eV_per_cell": 2.26, "barrier_over_the_lowest_uniform_one": 0.23, "columns_at_the_top": {"under a fifth of the way": 18, "on their way": 1, "over four fifths of the way": 5}}, "top": {"r²SCAN+rVV10": {"a_A": 3.499, "c_A": 5.392, "c_over_a": 1.541, "mean_u": 0.4449, "least_and_most_buckling_of_a_column_A": [-0.75, 0.84], "volume_per_cation_site_A3": 28.58, "by_element": {"Ga": {"coordination": 3.8, "bond_A": 1.973, "bader_charge_e": 1.59}, "Gd": {"coordination": 4.1, "bond_A": 2.279, "bader_charge_e": 1.89}, "N": {"coordination": 3.3, "bond_A": 2.041, "bader_charge_e": -1.72}}}, "gap_eV": {"r²SCAN+rVV10": 1.81, "HSE06": 2.57}}}, "changes": {"from": "GaN, stress-free", "the barrier to uniform reversal by the layered hexagonal structure, in meV per formula unit": {"r²SCAN+rVV10": -285.9, "r²SCAN": -290.7, "PBEsol": -281.8, "LDA": -292.3, "HSE06": -287.4, "methods_agree_on_the_sign": "yes"}, "the barrier on the lowest free path found, in meV per formula unit": {"r²SCAN+rVV10": -79.2, "r²SCAN": -77.7, "PBEsol": -75.3, "LDA": -79.4, "HSE06": -77.5, "methods_agree_on_the_sign": "yes"}, "the polarisation that reverses by the layered hexagonal structure, in μC/cm²": {"r²SCAN+rVV10": -32.2, "r²SCAN": -31.7, "PBEsol": -31.7, "LDA": -32.8, "methods_agree_on_the_sign": "yes"}}, "r²SCAN+rVV10_structure_at_the_top_by_the_layered_hexagonal_structure": {"cell_A": [[10.956, 0.0, 0.0], [0.0, 12.651, 0.0], [0.0, 0.0, 9.771]], "fractional_positions": {"Ga": "0.0035 0.0186 0.9641; 0.1581 0.2414 0.9698; 0.9912 0.0044 0.4734; 0.1550 0.2526 0.4748; 0.9947 0.1778 0.7041; 0.1470 0.4089 0.7124; 0.9921 0.6690 0.2133; 0.1110 0.9101 0.2260; 0.9858 0.4938 0.4716; 0.9650 0.6368 0.7135; 0.1693 0.9465 0.7177; 0.3545 0.1874 0.2339; 0.4948 0.4178 0.2251; 0.5201 0.2558 0.4806; 0.4994 0.7346 0.9404; 0.5251 0.9180 0.2223; 0.4813 0.9275 0.7254; 0.8357 0.2471 0.9816; 0.6844 0.0005 0.5184; 0.8344 0.2477 0.4658; 0.6894 0.1760 0.7226; 0.8358 0.4047 0.7112; 0.6643 0.4946 0.9744; 0.8301 0.8933 0.2285; 0.6755 0.4942 0.4691; 0.8307 0.7358 0.4998; 0.6729 0.6443 0.7174; 0.8646 0.9431 0.7177", "Gd": "0.0075 0.1509 0.2334; 0.1566 0.4045 0.2266; 0.9865 0.4877 0.9593; 0.1489 0.7765 0.9563; 0.1382 0.7665 0.4805; 0.3392 0.0067 0.9953; 0.5155 0.2522 0.9805; 0.3461 0.0152 0.4482; 0.3331 0.1858 0.7153; 0.5174 0.4213 0.7184; 0.3259 0.4921 0.9698; 0.3236 0.6782 0.2194; 0.3274 0.4890 0.4722; 0.5136 0.7527 0.4966; 0.3154 0.6662 0.7212; 0.6870 0.9910 0.9426; 0.6650 0.1465 0.2427; 0.8197 0.4151 0.2300; 0.8291 0.7487 0.9355; 0.6605 0.6686 0.2171", "N": "0.9601 0.9826 0.2328; 0.1915 0.2290 0.2592; 0.9892 0.1646 0.4768; 0.1357 0.4108 0.4644; 0.0200 0.0235 0.7105; 0.1422 0.2584 0.6903; 0.9981 0.1727 0.9650; 0.1536 0.3891 0.9763; 0.9911 0.5216 0.2198; 0.1334 0.7569 0.2203; 0.9814 0.6464 0.5121; 0.1511 0.9470 0.4193; 0.9900 0.4810 0.7173; 0.1698 0.7991 0.7175; 0.0014 0.6609 0.9216; 0.1496 0.9524 0.0283; 0.4149 0.0351 0.2207; 0.5019 0.2666 0.2279; 0.3549 0.1926 0.4802; 0.5222 0.4119 0.4786; 0.3268 0.0073 0.7246; 0.5340 0.2447 0.7316; 0.3183 0.1836 0.9728; 0.5112 0.4264 0.9674; 0.3377 0.4912 0.2240; 0.4919 0.7756 0.2207; 0.3187 0.6725 0.4717; 0.5256 0.9313 0.5347; 0.3034 0.4816 0.7202; 0.5115 0.7021 0.7169; 0.3314 0.6780 0.9700; 0.5064 0.8903 0.9155; 0.6837 0.9648 0.2435; 0.8368 0.2423 0.2385; 0.6750 0.1662 0.4809; 0.8311 0.4101 0.4735; 0.7089 0.0245 0.7192; 0.8403 0.2530 0.7121; 0.6944 0.1622 0.9834; 0.8086 0.4002 0.9718; 0.6411 0.4935 0.2283; 0.8468 0.7468 0.2313; 0.6827 0.6502 0.4671; 0.8478 0.9081 0.5219; 0.6988 0.4966 0.7201; 0.8183 0.7281 0.7097; 0.6517 0.6508 0.9701; 0.8769 0.9208 0.9294"}}, "run_times": ["one route's r²SCAN+rVV10 relaxations and elastic bands in our DFT code, with starts and steps from PET-MAD (96 atoms): 1,360 s on 8 vCPUs (AMD EPYC).", "a search for paths with PET-MAD, and its r²SCAN+rVV10 saddles in our DFT code, 2 runs (96 atoms): 1,978 to 3,652 s each on 16 vCPUs (AMD EPYC).", "r²SCAN+rVV10 single points in our DFT code, with a search for lower electronic states and Bader charges (96 atoms): 449 s on 16 vCPUs (AMD EPYC).", "the phases, bands and saddle relaxed again in r²SCAN, in our DFT code, with steps from PET-MAD (96 atoms): 744 s on 8 vCPUs (AMD EPYC).", "r²SCAN single points in our DFT code, with a search for lower electronic states (96 atoms): 350 s on 16 vCPUs (Intel Xeon).", "the phases, bands and saddle relaxed again in PBEsol, in our DFT code, with steps from PET-MAD (96 atoms): 561 s on 8 vCPUs (AMD EPYC).", "PBEsol single points in our DFT code, with a search for lower electronic states (96 atoms): 139 s on 16 vCPUs (AMD EPYC).", "the phases, bands and saddle relaxed again in LDA, in our DFT code, with steps from PET-MAD (96 atoms): 541 s on 8 vCPUs (AMD EPYC).", "LDA single points in our DFT code, with a search for lower electronic states (96 atoms): 118 s on 16 vCPUs (AMD EPYC).", "HSE06 single points in our DFT code, with a search for lower electronic states (96 atoms): 81 s on one H200.", "r²SCAN+rVV10 single points in our DFT code, with a search for lower electronic states and Berry phases (96 atoms): 250 s on 16 vCPUs (AMD EPYC).", "r²SCAN single points in our DFT code, with a search for lower electronic states and Berry phases (96 atoms): 297 s on 16 vCPUs (AMD EPYC).", "PBEsol single points in our DFT code, with a search for lower electronic states and Berry phases (96 atoms): 251 s on 16 vCPUs (Intel Xeon).", "LDA single points in our DFT code, with a search for lower electronic states and Berry phases (96 atoms): 192 s on 16 vCPUs (AMD EPYC)."]}